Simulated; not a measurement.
{"formula": "Ca3Al2Ge2", "space_group": "Immm", "property": "Seebeck coefficient against doping and temperature", "of": {"carriers": "electrons"}, "method": {"name": "Boltzmann equation at a constant relaxation time, on r²SCAN's bands with spin–orbit coupling", "program": "The DFT code and BoltzTraP2 26.3.1", "known_error": "In our tests on six undoped semimetals at 300 K, it had the wrong sign in four, and missed the measured coefficients by 9 to 177 μV/K. In later tests with the DFT code on ScAs and WSi₂, whose bands overlap by over 1 eV, it had the right signs, and missed their small coefficients by up to 7 μV/K. Our only test on a doped crystal whose bands overlap by over 0.1 eV in r²SCAN was Cu₃SbSe₄, which is really a semiconductor, and there it missed measured coefficients by up to 340 μV/K. Our checks add no k-points between the lines that a note describes, so a value can occasionally be off by several times what they show, above all where many bands cross near an edge, as in a supercell."}, "notes": ["Each mass is that of one parabolic band with as many electrons and the same conductivity or Seebeck coefficient. Those are of the electrons alone, and count the undoped crystal's own among them. The Seebeck mass is null where no such band was found.", "The values without an axis are for grains of all orientations side by side.", "While one sign of carrier conducts, the coefficient depends on how the relaxation time changes with energy, and not on its length. The second set of values has scattering in proportion to the density of states, which in doped crystals missed measurements by more, nearly always falling short, and sometimes had the wrong sign. Among undoped semimetals it had the measured sign in CoSi, NbP, NbAs, TaAs and ScAs, but on r²SCAN's bands not in Fe₂VAl.", "Doping only moves the Fermi level in the static crystal's bands, which is crude at 10²¹ per cm³. Phonon drag and polarons are left out, and whether the crystal can be so doped or so heated isn't calculated."], "caution": "Some of these results are doubtful; see the notes after them.", "structure": {"cell": {"a": 4.107, "b": 4.568, "c": 18.511}, "sites": [["Ca", "2a", 0, 0, 0], ["Ca", "4j", 0.5, 0, 0.1858], ["Al", "4i", 0, 0, 0.4319], ["Ge", "4j", 0.5, 0, 0.3544]], "relaxed_in": "r²SCAN", "starting_structure": "a calculated one from the Materials Project"}, "values": {"net_doping_per_cm3": [1e+18, 1e+19, 1e+20, 1e+21], "seebeck_coefficient_microvolt_per_K": {"300 K": [0, 0, 0, 1], "600 K": [-2, -2, -1, 1], "900 K": [-4, -4, -3, -1]}, "seebeck_coefficient_with_scattering_by_density_of_states_microvolt_per_K": {"300 K": [-9, -9, -8, -1], "600 K": [-12, -12, -12, -2], "900 K": [-10, -10, -9, 0]}, "seebeck_coefficient_by_axis_microvolt_per_K": {"a": {"300 K": [-5, -5, -4, -1], "600 K": [-11, -11, -10, -5], "900 K": [-17, -17, -16, -10]}, "b": {"300 K": [4, 4, 4, 5], "600 K": [9, 9, 9, 9], "900 K": [12, 12, 12, 12]}, "c": {"300 K": [-4, -4, -4, -1], "600 K": [-12, -12, -11, -7], "900 K": [-26, -26, -25, -30]}}, "conductivity_over_relaxation_time_1e18_per_ohm_m_s": {"300 K": [140, 140, 140, 140], "600 K": [140, 140, 140, 140], "900 K": [140, 140, 140, 140]}, "conductivity_over_relaxation_time_by_axis_1e18_per_ohm_m_s": {"a": {"300 K": [200, 200, 210, 210], "600 K": [200, 200, 200, 210], "900 K": [200, 200, 200, 210]}, "b": {"300 K": [200, 200, 200, 180], "600 K": [200, 200, 200, 180], "900 K": [200, 200, 200, 180]}, "c": {"300 K": [18, 18, 18, 19], "600 K": [18, 18, 18, 19], "900 K": [17, 17, 17, 19]}}, "undoped_seebeck_coefficient_microvolt_per_K": {"300 K": 0, "600 K": -2, "900 K": -4}, "undoped_seebeck_coefficient_with_scattering_by_density_of_states_microvolt_per_K": {"300 K": -9, "600 K": -12, "900 K": -10}, "undoped_seebeck_coefficient_by_axis_microvolt_per_K": {"a": {"300 K": -5, "600 K": -11, "900 K": -17}, "b": {"300 K": 4, "600 K": 9, "900 K": 12}, "c": {"300 K": -4, "600 K": -12, "900 K": -26}}, "undoped_conductivity_over_relaxation_time_1e18_per_ohm_m_s": {"300 K": 140, "600 K": 140, "900 K": 140}, "undoped_conductivity_over_relaxation_time_by_axis_1e18_per_ohm_m_s": {"a": {"300 K": 200, "600 K": 200, "900 K": 200}, "b": {"300 K": 200, "600 K": 200, "900 K": 200}, "c": {"300 K": 18, "600 K": 18, "900 K": 17}}, "undoped_carriers_of_each_sign_per_cm3": {"300 K": 2.9e+21, "600 K": 2.9e+21, "900 K": 2.9e+21}, "fermi_level_above_the_conduction_band_bottom_eV": {"300 K": [0.79, 0.79, 0.8, 0.9], "600 K": [0.8, 0.8, 0.81, 0.9], "900 K": [0.8, 0.8, 0.81, 0.9]}, "conductivity_mass_in_electron_masses": {"300 K": [1.3, 1.3, 1.3, 1.5], "600 K": [1.3, 1.3, 1.3, 1.5], "900 K": [1.4, 1.4, 1.4, 1.5]}, "seebeck_mass_in_electron_masses": {"300 K": [0.37, 0.37, 0.34, null], "600 K": [0.43, 0.43, 0.41, 0.24], "900 K": [0.48, 0.48, 0.47, 0.4]}, "highest_power_factor_over_relaxation_time_1e10_W_per_m_K2_s": {"300 K": null, "600 K": null, "900 K": 0.2}, "doping_at_that_power_factor_per_cm3": {"300 K": null, "600 K": null, "900 K": 1e+17}, "seebeck_coefficient_at_that_power_factor_microvolt_per_K": {"300 K": null, "600 K": null, "900 K": -4}, "overlap_of_these_bands_eV": 1.52}, "ground_state": {"method": "r²SCAN", "program": "dft", "energy_above_hull_meV_per_atom": 0, "magnetic_order": "none"}, "notes_on_the_results": {"notes": ["The undoped crystal's own electrons and holes change the coefficient by 10 μV/K or more up to 10²¹ per cm³ at 300 K, up to 10²¹ at 600 K and up to 10²¹ at 900 K, and the second set's often at heavier doping and lower temperature too. Those values, of which some even have their sign reversed, hang on the overlap, and on giving electrons and holes the same relaxation time. r²SCAN can close a real gap. HSE06 gives these bands no gap.", "The bands have an overlap of 1.52 eV, against an overlap of 1.50 eV without spin–orbit coupling. A narrow gap or an overlap can change much with the method, and these results with it.", "Within 0.3 eV of their bottom, the conduction bands have minima at the zone-boundary point k = (0.5, 0.5, 0.5) (2 valleys). Here k is in the reciprocal axes of the conventional cell. Valleys with a barrier of under 15 meV between them count as one. Where two bands cross, the interpolation can make the crossing look like a valley.", "The sums count the calculated bands' states within 1.2 eV of the band edges, with BoltzTraP2's limit on the Fermi function's argument (fd._FD_XMAX) set to 60. For the second set, our script finds the mean squared velocity at each energy in bins of 0.005 meV, on up to eight randomly shifted k-meshes.", "BoltzTraP2 interpolated the bands from 2,184 k-points that symmetry leaves distinct, and misses further points in and around the overlap by about 1 meV. The crystal's lattice planes lie up to 9.3 Å apart, so each k-point near a band edge was put on a line of 12 across the zone, at right angles to those planes. As a check, the sums were repeated with lines of half as many, and with a Fourier series that is smoother from one line to the next, and on a coarser mesh of the interpolated bands, each time with other random shifts. That changes the given tables of Seebeck coefficients and conductivities by 2% or less, with a coefficient's size taken as at least 86 μV/K and at most 500. Any that it changes by over 5%, or doesn't give, is null, as is an axis's coefficient wherever its conductivity is. So is any mass or power factor that rests on one, or itself changes by over 10%, or whose best doping isn't settled.", "If the real crystal has a gap, even HSE06 may leave it too narrow or closed, since the structure was relaxed without one, which can move the bonds that set it.", "The undoped values hang on the overlap, and the coefficient above all on the assumption that electrons and holes have the same relaxation time.", "The highest power factor is sought among the dopings of 10¹⁷ to 10²¹ per cm³ that give the coefficient the carriers' own sign, and leave the Fermi level within 0.5 eV of the overlap. At 900 K it is still rising at one of those limits. At 900 K its coefficient is under 100 μV/K in size, so the carriers' own conduction of heat would leave a poor thermoelectric."]}, "run_times": {"this_property": ["r²SCAN+SOC single point with band energies, 4 runs (7 atoms, 320 k-points): from 17 s (bands at 50 k-points) to 47 s (bands at 269 k-points) on 16 vCPUs (AMD EPYC), summing to 2.0 min.", "r²SCAN+SOC single point with band energies, 6 runs (7 atoms, 320 k-points): from 3.2 min to 4.7 min (both of those: bands at 226 k-points) on 4 vCPUs (Intel Xeon), summing to 24 min.", "BoltzTraP2, band interpolation and Boltzmann transport, 4 runs (7 atoms, 10 bands): from 67 s to 2.9 min (both of those: 2,184 irreducible k-points) on 4 vCPUs (AMD EPYC), summing to 8.7 min.", "BoltzTraP2, band interpolation and search for valleys (7 atoms, 10 bands, 835 irreducible k-points): 27 s on 4 vCPUs (Intel Xeon).", "Together these used 2.8 vCPU-hours."]}}